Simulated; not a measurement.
{"formula": "ScSn", "space_group": "Cmcm", "property": "plasma frequency and Fermi velocity", "method": {"name": "r²SCAN", "program": "The DFT code and BoltzTraP2 26.3.1", "known_error": "In our tests on 28 metals, its plasma frequencies missed the measured ones by 13% in the median and were mostly too high, most of all in the magnets Fe and FeSn, at 1.7 and 2.6 times the measured."}, "notes": ["BoltzTraP2 interpolated the bands from 347 irreducible k-points. The sums over the Fermi surface are at 300 K, without spin–orbit coupling. The plasma frequency is Drude's, unscreened. All electrons are taken to have one mean free path λ, which isn't calculated. Correlations that make electrons heavier are left out."], "structure": {"cell": {"a": 4.251, "b": 10.821, "c": 4.129}, "sites": [["Sc", "4c", 0, 0.1292, 0.25], ["Sn", "4c", 0, 0.4004, 0.25]], "relaxed_in": "r²SCAN", "starting_structure": "a calculated one from the Open Quantum Materials Database"}, "values": {"plasma_frequency_eV": 3.69, "rms_fermi_velocity_1e5_m_per_s": 4.6, "resistivity_times_mean_free_path_1e-16_ohm_m2": 17.8, "lowest_plasma_frequency_eV": 2.52, "highest_plasma_frequency_eV": 5.09, "resistivity_times_mean_free_path_along_best_axis_1e-16_ohm_m2": 9.28, "resistivity_times_mean_free_path_along_worst_axis_1e-16_ohm_m2": 35.2}, "ground_state": {"method": "r²SCAN", "program": "dft", "energy_above_hull_meV_per_atom": 35, "magnetic_order": "none"}, "notes_on_the_results": {"notes": ["The plasma frequency is 5.09 eV along c, 2.93 along b and 2.52 along a, with a root mean square of 3.69. On their own k-mesh, these sums have 0.58 states per eV and atom at the Fermi level.", "The resistivity times λ is 9.28 × 10⁻¹⁶ Ω m² along c, 30.6 along b and 35.2 along a, with a harmonic mean of 17.8.", "The remaining notes are on the crystal's structure and ground state.", "The crystal lies 35 meV per atom above another structure of this formula, one built by analogy with a form of ScPb, in space group I4_1/amd."]}, "run_times": {"this_property": ["r²SCAN single point with band energies, 3 runs (4 atoms, 480 k-points): from 13 s (bands at 150 k-points) to 20 s (bands at 347 k-points) on 4 vCPUs, summing to 49 s.", "BoltzTraP2, band interpolation and Boltzmann transport, 2 runs (4 atoms, 3 bands): 4 s (150 irreducible k-points) and 4 s (347 irreducible k-points) on 4 vCPUs (AMD EPYC).", "Together these used 3.8 vCPU-minutes."]}}